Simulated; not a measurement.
{"material": "Li2PdGa", "structure_type": "space group F-43m", "space_group": "F-43m (216)", "method": "Plane-wave PAW DFT, on a perfect, fully ordered crystal. r²SCAN, PBEsol and RPBE each relaxed it at 0 K within its space group, and searched its primitive cell for a lower electronic or magnetic state. Each keeps its own lattice. The main method is r²SCAN, whose lattice and moments any further method takes, with no such search. Spin–orbit coupling is left out unless it's named. Each film or square line is a flawless single crystal at 295 K, with the bulk's bands, and with walls that are assumed to scatter every electron diffusely. Grain boundaries, liners, surface states and confinement are left out, so the narrowest widths only show that model's limit. It's solved in the relaxation-time approximation, in which each state takes the transport time of the nearest patch of the Fermi surface in the bulk's full Boltzmann solution for scattering by phonons. A mean is over 192 evenly spread orientations, as for long grains in series.", "lab_check": "This model passed its lab check on elemental metals' films. With diffuse faces the main method differed from 16 measured rises in resistivity of thin single-crystal films, of 6 elemental metals and nearly all from one laboratory, by 39% on average (12 too low), where our limit for passing is 50%, and gave about half of the one magnet's. It differed from 12 less certain values by a factor of 1.5 on average. An earlier study of this model missed a stricter limit on more films. Lines are unchecked. No compound has a firm check.", "conventional_cell_by_method": {"r²SCAN": {"a_A": 6.0458}, "PBEsol": {"a_A": 6.0109}, "RPBE": {"a_A": 6.1758}}, "primitive_cell_in_r²SCAN": {"vectors_A": [[0.0, 3.0229, 3.0229], [3.0229, 0.0, 3.0229], [3.0229, 3.0229, 0.0]], "fractional_sites": [["Li", 0.0, 0.0, 0.0], ["Li", 0.25, 0.25, 0.25], ["Pd", 0.5, 0.5, 0.5], ["Ga", 0.75, 0.75, 0.75]]}, "largest_difference_from_a_fuller_solution_on_the_Cartesian_axes_at_5_to_20_nm_percent": {"r²SCAN": 0.4, "PBEsol": 0.4, "RPBE": 0.3, "r²SCAN with spin–orbit coupling": 0.2}, "widths_nm": [2, 3, 4, 5, 7, 10, 15, 20, 30, 50], "mean_resistivity_uohm_cm": {"r²SCAN": {"bulk": 8.66, "film": [26.4, 21.1, 18.2, 16.4, 14.3, 12.6, 11.2, 10.5, 9.87, 9.36], "line": [48.0, 35.1, 28.5, 24.5, 19.9, 16.5, 13.7, 12.4, 11.1, 10.0]}, "PBEsol": {"bulk": 8.27, "film": [25.7, 20.5, 17.7, 15.9, 13.8, 12.1, 10.8, 10.1, 9.46, 8.95], "line": [47.1, 34.3, 27.9, 23.9, 19.4, 16.0, 13.3, 12.0, 10.6, 9.64]}, "RPBE": {"bulk": 9.71, "film": [28.5, 22.8, 19.8, 17.9, 15.6, 13.8, 12.4, 11.7, 11.0, 10.4], "line": [51.0, 37.4, 30.5, 26.3, 21.5, 17.9, 15.0, 13.6, 12.2, 11.2]}, "r²SCAN with spin–orbit coupling": {"bulk": 8.74, "film": [26.6, 21.2, 18.3, 16.5, 14.4, 12.7, 11.3, 10.6, 9.96, 9.44], "line": [48.3, 35.3, 28.7, 24.7, 20.1, 16.6, 13.9, 12.5, 11.2, 10.1]}}, "least_and_most_of_the_orientations_tried_in_r²SCAN_uohm_cm": {"film": {"5 nm": [14.0, 18.1], "10 nm": [11.5, 13.4], "20 nm": [10.0, 10.9]}, "line": {"5 nm": [20.6, 27.3], "10 nm": [14.9, 17.7], "20 nm": [11.8, 13.0]}}, "by_top_face_in_r²SCAN_uohm_cm": {"(001), with the current along [110]": {"film": {"5 nm": 18.1, "10 nm": 13.4, "20 nm": 10.9}, "line": {"5 nm": 24.9, "10 nm": 16.5, "20 nm": 12.4}}, "(001), with the current at right angles to [110]": {"film": {"5 nm": 18.1, "10 nm": 13.4, "20 nm": 10.9}, "line": {"5 nm": 24.9, "10 nm": 16.5, "20 nm": 12.4}}, "(110), with the current along [1-10]": {"film": {"5 nm": 14.0, "10 nm": 11.5, "20 nm": 10.0}, "line": {"5 nm": 24.9, "10 nm": 16.5, "20 nm": 12.4}}, "(110), with the current at right angles to [1-10]": {"film": {"5 nm": 16.4, "10 nm": 12.7, "20 nm": 10.7}, "line": {"5 nm": 27.3, "10 nm": 17.7, "20 nm": 12.9}}, "(111), with the current along [10-1]": {"film": {"5 nm": 16.5, "10 nm": 12.5, "20 nm": 10.5}, "line": {"5 nm": 25.1, "10 nm": 16.7, "20 nm": 12.5}}, "(111), with the current at right angles to [10-1]": {"film": {"5 nm": 16.5, "10 nm": 12.5, "20 nm": 10.5}, "line": {"5 nm": 24.1, "10 nm": 16.2, "20 nm": 12.3}}}, "mean_resistivity_of_a_10_nm_line": {"range_across_methods_as_percent_of_their_mean": 11.0, "over_copper's_in_the_same_functional": {"r²SCAN": 2.03, "PBEsol": 1.99, "RPBE": 2.06, "r²SCAN with spin–orbit coupling": 2.04}}, "mean_resistivity_of_a_5_nm_line": {"range_across_methods_as_percent_of_their_mean": 9.7, "over_copper's_in_the_same_functional": {"r²SCAN": 1.69, "PBEsol": 1.67, "RPBE": 1.71, "r²SCAN with spin–orbit coupling": 1.7}}, "run_times": ["r²SCAN relaxation of the crystal, with a search for lower electronic states, in the DFT code (4 atoms): 24 s on 32 vCPUs (Intel Xeon).", "PBEsol relaxation of the crystal, with a search for lower electronic states, in the DFT code (4 atoms): 57 s on 32 vCPUs (Intel Xeon).", "RPBE relaxation of the crystal, with a search for lower electronic states, in the DFT code (4 atoms): 35 s on 32 vCPUs (Intel Xeon).", "r²SCAN phonons and phonon-limited resistivity, in the DFT code (4 atoms): 48 s on one H100.", "PBEsol phonons and phonon-limited resistivity, in the DFT code (4 atoms): 75 s on one H100.", "RPBE phonons and phonon-limited resistivity, in the DFT code (4 atoms): 43 s on one H100.", "r²SCAN with spin–orbit coupling phonons and phonon-limited resistivity, in the DFT code (4 atoms): 96 s on one H100."]}